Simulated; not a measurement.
{"formula": "Sm2Fe17N3", "space_group": "R-3m", "property": "plasma frequency and Fermi velocity", "method": {"name": "r²SCAN", "program": "Our DFT code and BoltzTraP2 26.3.1", "known_error": "In our tests on 28 metals, its plasma frequencies missed the measured ones by 13% in the median and were mostly too high, most of all in the magnets Fe and FeSn, at 1.7 and 2.6 times the measured."}, "notes": ["BoltzTraP2 interpolated the bands from 663 irreducible k-points. The sums over the Fermi surface are at 300 K, without spin–orbit coupling. The plasma frequency is Drude's, unscreened. All electrons are taken to have one mean free path λ, which isn't calculated. Correlations that make electrons heavier are left out.", "These are the figures of the magnetic order that is given, and can change much with that order.", "The remaining notes are on the crystal's structure and ground state.", "Sm is calculated as trivalent, with its 4f electrons held in the core, so their moment and levels are left out. Its PAW file is pslibrary's, regenerated with an added f projector that was set by agreement with VASP.", "r²SCAN can give a metal moments that are too large, or that the real one lacks, and can choose the wrong order.", "r²SCAN puts the magnetic metals Cr, Fe and Co too low in energy beside many of their compounds, so this crystal's energy above the hull may be too high."], "structure": {"cell": {"a": 8.748, "c": 12.589}, "sites": [["Sm", "6c", 0, 0, 0.3419], ["Fe", "6c", 0, 0, 0.0953], ["Fe", "9d", 0.5, 0, 0.5], ["Fe", "18f", 0.2829, 0, 0], ["Fe", "18h", 0.1618, 0.8382, 0.1799], ["N", "9e", 0.5, 0, 0]], "relaxed_in": "r²SCAN", "starting_structure": "a calculated one from the Materials Project"}, "values": {"plasma_frequency_eV": 1.93, "rms_fermi_velocity_1e5_m_per_s": 2.13, "resistivity_times_mean_free_path_1e-16_ohm_m2": 32.3, "lowest_plasma_frequency_eV": 1.8, "highest_plasma_frequency_eV": 2.16, "resistivity_times_mean_free_path_along_best_axis_1e-16_ohm_m2": 27.9, "resistivity_times_mean_free_path_along_worst_axis_1e-16_ohm_m2": 35.1, "spin_polarisation_of_current_percent": 33}, "ground_state": {"method": "r²SCAN", "program": "our DFT code", "energy_above_hull_meV_per_atom": 98, "magnetic_order_without_4f_moments": "ferromagnetic"}, "notes_on_the_results": {"notes": ["The plasma frequency is 1.80 eV in the ab plane and 2.16 along c, with a root mean square of 1.93.", "The resistivity times λ is 35.1 × 10⁻¹⁶ Ω m² in the ab plane and 27.9 along c, with a harmonic mean of 32.3.", "The mean plasma frequency is 1.57 eV for the majority spin and 1.12 eV for the minority spin, which add in squares. In these sums the two spins have 0.21 and 0.19 states per eV and atom, with root-mean-square velocities of 2.40 and 1.79 × 10⁵ m/s. With one relaxation time, the current's spin polarisation is 33%, in favour of the majority spin."]}, "run_times": {"this_property": ["Our DFT code, r²SCAN single point with band energies, 14 runs (22 atoms, 400 k-points, spin-polarised): from 52 s (bands at 44 k-points) to 2.1 min (bands at 160 k-points) on 16 vCPUs (AMD EPYC), summing to 21 min.", "BoltzTraP2, band interpolation and Boltzmann transport, 4 runs (22 atoms, 18 bands): from 6 s (44 irreducible k-points) to 10 s (663 irreducible k-points) on 4 vCPUs (AMD EPYC), summing to 30 s.", "Together these used 5.7 vCPU-hours."]}}